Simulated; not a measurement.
{"formula": "NbFeNi", "space_group": "Imma", "property": "electric field gradients and quadrupole couplings", "method": {"name": "r²SCAN", "program": "our DFT code", "known_error": "In our tests on 74 crystals, none a known magnet or with a U, 83 quadrupole couplings lay typically 10% from the measured ones, but small ones can be far off, and in four salts with nearly degenerate d orbitals Fe's Mössbauer splittings were mostly 1.6 to 3 times too large."}, "notes": ["The gradients are for atoms at rest. Vzz is the tensor's principal value of largest size. A coupling is the size of eQVzz/h, for the isotope's tabulated quadrupole moment Q (Stone, IAEA, INDC(NDS)-0833, 2021).", "The gradient at Ni is less sure than the known error says. In our repeats of gradients over 0.3 × 10²¹ V/m² that passed our other checks, our DFT code's and VASP's sizes differed by over a quarter at 17 of 48 sites of Ni and 12 of 44 of Ir, against 4% of all others.", "The remaining notes are on the crystal's structure and ground state.", "r²SCAN puts the magnetic metals Cr, Fe and Co too low in energy beside many of their compounds, so one that has been made can seem unstable, most of all where that element is among its competing phases.", "r²SCAN can give a metal moments that are too large, or that the real one lacks, and can choose the wrong order."], "caution": "Some of these results are doubtful; see the notes after them.", "values": {"sites": {"Nb": {"Vzz_1e21_V_per_m2": -1.5, "asymmetry": 0.59, "Vzz_axis": "along a", "isotope": "93Nb", "quadrupole_coupling_size_MHz": 11.6, "highest_NQR_line_MHz": 1.87}, "Fe": {"Vzz_1e21_V_per_m2": -4.05, "asymmetry": 0.25}, "Ni": {"Vzz_1e21_V_per_m2": 1.22, "asymmetry": 0.08, "isotope": "61Ni", "quadrupole_coupling_size_MHz": 4.77, "highest_NQR_line_MHz": 2.39}}}, "structure": {"cell": {"a": 4.764, "b": 4.837, "c": 6.862}, "sites": [["Nb", "4e", 0, 0.25, 0.6236], ["Fe", "4c", 0.25, 0.25, 0.25], ["Ni", "4a", 0, 0, 0]], "relaxed_in": "r²SCAN", "starting_structure": "a calculated one from the Alexandria database"}, "ground_state": {"method": "r²SCAN", "program": "our DFT code", "energy_above_hull_meV_per_atom": 64, "magnetic_order": "antiferromagnetic"}, "notes_on_the_results": {"notes": ["By Löwdin's projections, Nb's d orbitals hold 4.47 electrons, and dxy + dx²−y² − (dxz + dyz)/2 − dz² is −0.02, with z along the axis of Vzz. These counts move charge from anions to cations, so they compare only between sites with like neighbours, and to about 0.03 electron. A positive imbalance makes Vzz more positive, but uneven p orbitals, which aren't counted, often outweigh it.", "At Fe and Ni, a coarser mesh of k-points may change the gradient by up to a quarter, or by 0.04 × 10²¹ V/m² where it is small.", "The gradients are those of the magnetic state, whose order, uneven filling of the orbitals or slight distortion can give a site a gradient or an asymmetry that the structure's symmetry forbids. Where it makes a site's atoms differ, the largest is given. Vzz runs from +0.71 to +1.22 at Ni. An NQR line leaves out the hyperfine field of that order, which would split it.", "The remaining notes are on the crystal's structure and ground state.", "In its magnetic order, a distortion strains the crystal by up to 0.2%, which is averaged out in the structure that is given."]}, "run_times": {"this_property": ["Our DFT code, r²SCAN single point with electric field gradients, 2 runs (12 atoms, spin-polarised): 46 s (576 k-points) and 82 s (1,200 k-points) on 16 vCPUs (Intel Xeon).", "Our DFT code, r²SCAN single point (12 atoms, 576 k-points, spin-polarised): 4.2 min on 16 vCPUs (AMD EPYC).", "Together these used 1.7 vCPU-hours."]}}